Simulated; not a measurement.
{"formula": "SnO2", "space_group": "P4_2/mnm", "property": "point defect", "of": {"defect": "Ca on Sn's site"}, "method": {"name": "HSE06 supercell at one k-point, with the atoms relaxed from where r²SCAN left them after a search in PBEsol, and corrected for its size, with r²SCAN's changes of energy in a larger supercell of 144 atoms", "program": "VASP 6.6.1, with our DFT code for the band gap and the permittivities, and pydefect 0.10.1 for the correction", "known_error": "This sort of defect wasn't checked systematically, but donors' levels deeper than 0.1 eV were 0.3 eV from measured ones on average, and anion vacancies' 0.5 eV; it binds localised holes less deeply than our study in r²SCAN, by up to 2 eV in the widest gaps; those tests had no larger supercell and no relaxation in the hybrid. This method failed a later check on impurities of many sorts, though it would have passed without the cases in Ge. It missed 11 of 52 measured levels, and we allowed at most a fifth. With each missed one put at a band edge, it was off by 17% of the gap on average, and a guess of mid-gap by 24%. That leaves out 54 more, which it hadn't settled or hadn't been run for. Of the 33 in hosts other than Ge it missed 2, and was off by 9%, against that guess's 24%."}, "notes": ["Charges from +2 to −2 were calculated, in a supercell of 72 atoms whose images lie 9.5 Å apart. There, at one mean-value k-point, away from Γ, VASP relaxed 22 defect structures with PBEsol, and then, with r²SCAN, the best at each charge that the defect held. A relaxation stops, often at its first step in the second functional, once it is predicted to gain under 4 meV more in the first or 8 meV in the second, and that gain is counted. One that runs out of steps may have up to 50 meV left. The size correction (after Kumagai and Oba) uses a static permittivity of 9.6 to 11.9 by axis.", "Only the nearest neighbours are listed, so longer bonds may be left out.", "The remaining notes are on the crystal's structure and ground state.", "The gap of an oxide of Zn, Cd, In or tetravalent Sn in r²SCAN is often half the real one."], "caution": "Some of these results are doubtful; see the notes after them.", "structure": {"cell": {"a": 4.76, "c": 3.201}, "sites": [["Sn", "2a", 0, 0, 0], ["O", "4f", 0.3059, 0.3059, 0]], "relaxed_in": "r²SCAN", "starting_structure": "a measured one from the Crystallography Open Database"}, "values": {"host_band_gap_eV": 2.84, "stable_charges": null, "transition_levels": [{"charges": "+1/-1", "above_valence_band_eV": null, "below_conduction_band_eV": null}, {"charges": "-1/-2", "above_valence_band_eV": 1.14, "below_conduction_band_eV": 1.7}], "capture_of_a_carrier": {"charge_before": -1, "captures": "electron", "zero_phonon_line_eV": 1.7, "relaxation_energy_eV": 1.3, "mean_phonon_energy_meV": 49, "huang_rhys_factor": 26.8, "classical_barrier_to_nonradiative_capture_eV": 0.03, "emission_peak_if_radiative_eV": null, "emission_width_at_300_K_eV": null}}, "ground_state": {"method": "r²SCAN", "program": "our DFT code", "energy_above_hull_meV_per_atom": 0, "magnetic_order": "none"}, "notes_on_the_results": {"notes": ["VASP then relaxed the perfect cell and six of the defect's structures in HSE06, on the same lattice. The perfect cell's atoms hardly moved. The valence-band top is the perfect cell's highest level, moved by r²SCAN's step from its k-point to the true top, and the gap of 2.8 eV is HSE06's by our DFT code. These values leave out spin–orbit coupling, which hardly changes the ground state's gap.", "At a charge of 0 it was run only without spin, between two states that have spin. So a lower state there may have been missed, and the level that skips it isn't settled.", "With r²SCAN, VASP also relaxed the states that are stable or nearly so in a larger supercell, of 144 atoms whose images lie 13.5 Å apart, and corrected them likewise. That changed their energies by −0.09 eV at +1, −0.07 eV at 0, +0.02 eV at −1 and +0.08 eV at −2. HSE06 wasn't run in that cell, and its energies at those charges are given the same changes.", "As the Fermi level rises through the gap, the defect's charge seems to go from +1 to −1, then −2. (+1/−1) isn't settled, and came out 0.69 eV above the valence-band top and 2.15 eV below the conduction-band bottom. It takes more than one electron at once, but there the charge 0 lies 0.08 eV higher, so near that a negative U isn't shown. (−1/−2) lies 1.14 eV above the valence-band top and 1.70 eV below the conduction-band bottom.", "Counting from the valence-band top, the study from r²SCAN's energies, in the same gap, has (0/−1) unsettled at 0.15 eV; (−1/−2) at 1.50 eV. That study's energy at a charge of −1 isn't plain r²SCAN's, whose self-interaction tends to spread a carrier. The trapped hole's energy is taken from its orbital, as calculated in the same structure without that carrier.", "At a charge of −2, it has 6 O at 2.20 to 2.25 Å, where Sn had 6 O at 2.06 Å. At a charge of −1, with one unpaired electron and 82% of the atoms' spin on one O, it has 6 O at 2.19 to 2.37 Å, where Sn had 6 O at 2.06 Å. At a charge of +1, with one unpaired electron and 79% of the atoms' spin on two O, it has 6 O at 2.09 to 2.44 Å, where Sn had 6 O at 2.06 Å, and lies 0.3 Å off the site, and one O atom has moved 1.4 Å off its site, and two O have formed a bond of 1.32 Å.", "At a charge of +2 the run of a structure that isn't among the stable ones in r²SCAN didn't finish soundly, and is left out.", "The defect's own relaxation in HSE06 gained 0.65 eV at +1, 0.04 eV at 0, 0.02 eV at −1 and 0.01 eV at −2. With self-interaction taken out, the study in r²SCAN traps a hole 1.50 eV from the valence-band top, at a charge of −1. Methods can differ by half an eV or more on such a carrier, even on one structure.", "At a charge of −1 the defect can capture an electron from the conduction-band bottom, which frees 1.70 eV. The atoms then move, by 2.9 amu^½ Å in mass-weighted distance, and give 1.30 eV to phonons, so the emission peaks at 0.40 eV. Of that relaxation, 0.31 eV is the correction for the cell's size, mostly for the ions' polarisation beyond it. The motion and its forces are only those within the cell. By the forces that set off that motion, the phonons' mean energy is 49 meV, and so the Huang–Rhys factor is 27. That makes the band 0.59 eV wide at half its height in the cold, and 0.69 eV at 300 K. The two states' parabolas cross 0.03 eV up, which is the classical barrier to capture without light. Any error in HSE06's gap passes into these energies. Stiff modes rule the phonons' mean energy, so the Huang–Rhys factor is a lower bound. By these energies so much of what the capture frees goes to phonons that it would hardly give light, so its peak and width are only for information. In our one test, HSE06 put the emission of C in GaN 0.6 eV too low.", "In r²SCAN another spin lay about as low at a charge of 0. The hybrid wasn't run with that spin, so such a charge may be more stable than it seems here.", "HSE06 often makes so wide a gap too narrow, by a few tenths of an eV or, in the widest, by over 2 eV, so levels may lie further from one edge or both than is given, and one just inside the true gap may be missed.", "This defect has no settled list of stable charges in HSE06 or DD-RSH-CAM, so the functionals aren't compared on those, or on whether it has donor or acceptor levels. The one level that can be compared is (−1/−2): r²SCAN, HSE06 and DD-RSH-CAM put it 53%, 40% and 60% of the way up their gaps, and differ by 20% of the gap. Levels that aren't settled in r²SCAN, HSE06 or DD-RSH-CAM are left out of this comparison, and the functionals may differ more on those. These results aren't independent: each hybrid starts from r²SCAN's structures and spins and tries no other charge, and r²SCAN takes HSE06's band edges.", "Across a series of dopants on Sn's site in this crystal, r²SCAN, HSE06 and DD-RSH-CAM only partly agree on the trend of the levels that all three give as values. Among 12 dopants, 15 pairs of those levels have the same charges and lie at least 5% of the gap apart in some functional, and all three put 10 of these pairs in the same order. That leaves out any level that one of them doesn't settle, on which they may agree less. On whether a dopant can turn positive, negative, both or neither anywhere in the gap, they agree for 8 of the 12 whose stable charges all three give."]}, "run_times": {"this_property": ["Our DFT code, r²SCAN single point (6 atoms, 175 k-points): 2 s on 4 vCPUs (AMD EPYC).", "Our DFT code, HSE06 single point (6 atoms, 175 k-points): 9 s on 16 vCPUs (AMD EPYC).", "Our DFT code, r²SCAN single point with band energies (6 atoms, 250 k-points, bands at 4 k-points): 5 s on 4 vCPUs (AMD EPYC).", "Our DFT code, r²SCAN DFPT Γ-point phonons, permittivity and Born charges with their ground state (6 atoms, 192 k-points, further k-points of its own for the field's response): 4 s on one H100 GPU.", "pydefect, finite-size charge corrections, 37 runs: 2 to 4 s each on 4 vCPUs, summing to 1.7 min.", "Its runs, timed or not, include those on the perfect crystal, and the semilocal search for the defect's structures."]}}